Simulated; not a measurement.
{"formula": "Ru2AlSb", "space_group": "Fm-3m", "property": "Bader charges", "method": {"name": "r²SCAN, with Bader's analysis of the density", "program": "our DFT code", "known_error": "In our tests on over 100 crystals, our DFT code's and VASP's mean charges of an element differed by 0.01 e in the median, and by about 0.3 e at most, in perchlorates, where our DFT code's match a calculation with all the electrons."}, "notes": ["A Bader charge is not an oxidation state: in a salt it's usually smaller, and in an alloy it also counts how the atoms share the space.", "Our own script averages the atoms' charges, and gives any maximum of the density on a bond between two like atoms of a non-metal or metalloid to those atoms.", "Electrons between the atoms, as in an electride, count as an atom's unless the density has a maximum there.", "The values leave out spin–orbit coupling."], "values": {"mean_charges_e": {"Ru": -1.19, "Al": 1.92, "Sb": 0.46}, "mean_basin_volumes_Å3": {"Ru": 18.9, "Al": 5.9, "Sb": 15.9}}, "structure": {"cell": {"a": 6.196}, "sites": [["Ru", "8c", 0.25, 0.25, 0.25], ["Al", "4a", 0, 0, 0], ["Sb", "4b", 0.5, 0.5, 0.5]], "relaxed_in": "r²SCAN", "starting_structure": "a calculated one from the Alexandria database"}, "ground_state": {"method": "r²SCAN", "program": "our DFT code", "energy_above_hull_meV_per_atom": 100, "magnetic_order": "none"}, "run_times": {"this_property": ["Our DFT code, r²SCAN single point with Bader charges (4 atoms, 15×15×15 k-mesh): 9 s on 4 vCPUs (AMD EPYC)."]}}